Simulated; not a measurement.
{"material": "HfOsSi", "space_group": "P-62m (189)", "method": "Plane-wave PAW DFT in our DFT code, on a perfect, fully ordered crystal, which may really be disordered, or stable only at another pressure or temperature. The main method, r²SCAN, relaxed it at 0 K within its space group, and searched its primitive cell for a lower electronic or magnetic state. Its Fermi surface is in r²SCAN, PBEsol, LAK (the meta-GGA of Lebeda, Aschebrock and Kümmel), HSE06 and r²SCAN with spin–orbit coupling, all from that structure and any moments, with no further search. Spin–orbit coupling is left out unless it's named. The interpolated bands were cut into sheets at a row of energies, for a thermal mean at 295 K, and Chambers's formula was summed over the electrons' semiclassical orbits on them, without magnetic breakdown. Except in any section on phonons, the scattering isn't calculated. Every state is assumed to have either the same mean free path λ or the same relaxation time, whose size then cancels from the weak-field Hall coefficient. In r²SCAN with spin–orbit coupling the sheets are the program's coarser ones, since the run with the usual ones failed. The Hall tensors for assumed scattering in r²SCAN with spin–orbit coupling, at 295 K, and any bands' parts of them, come instead from further runs, in which our own code summed the weak-field limit of Chambers's formula over the sheets' triangles, with no orbits. Those sheets were cut at the usual accuracy, though in r²SCAN with spin–orbit coupling without the program's optional refinement.", "definitions": "The Hall tensor R is that of E = (R B) × J, and is negative for electrons. Its mean is a third of its trace. The Hall density is 1/|eR|, from that mean, and counts the carriers only for a single round pocket. ρλ is the resistivity times an equal path, and its mean is that of the mean conductivity. The Hall mobility is the size of the mean R over the mean resistivity, so in an anisotropic metal it mixes directions. It's left out where the anisotropy is extreme, or puts it above the mobility for every choice of axes. The ballistic conductance is per area of the named plane. x lies along a, y in the plane of a and b, and z at right angles to both.", "tests": "Our tests, as shares of a Hall tensor's largest component (or of 0.5e-10 m³/C, if that is more), for assumed scattering: in the main method, finer meshes and sheets moved about 4,000 metals' tensors at 0 K by a median 0.3%, about one in 100 by over 10%, and the worst by 56%. Our own sum over the triangles stands in for the orbits where the usual sheets failed, where ρλ differs over tenfold between directions, or where the tensors at 0 and 295 K lie very far apart. In PBEsol, VASP with BoltzTraP2 repeated 131 cells of up to 8 atoms within a median 2.5% for equal paths and 5% for equal times, though a tenth were over about 20% off, and the worst 73%. The finer settings moved the mean transverse magnetoresistance at 100 T nm by a median 0.3% of itself and up to 20%, where it's over 0.001%. HSE06's k-mesh is twice as coarse as the others', and neither it nor the phonons' meshes were tested.", "lab_check": "Our Hall coefficients missed their lab check, which was fixed beforehand for equal paths. In 15 nonmagnetic compounds at room temperature, two of them silicides and none an aluminide, the main method's differed from the measured ones by a median 59%, with one sign wrong, and 5 of 14 elements' signs were wrong too. For equal times the compounds' differed by 57%, with no sign wrong. With the phonons' own scattering they differed by 39%, with no sign wrong, in the 14 that gave a value. Most of the measurements are of films or were read off figures, and three doubtful ones were left out. Other studies of three of our worst misses, which we looked for only afterwards, differ from those used by up to tenfold and lie nearer to ours, so these figures may overstate our errors up to twofold.", "series": ["Crystals in P-62m with 3 Hf, 1+2 Si and 3 X in the primitive cell: Hall coefficients", "Crystals in P-62m with 3 Hf, 3 Os and 1+2 X in the primitive cell: Hall coefficients"], "doubts": ["Some of these results are doubtful; see the notes after them."], "with_the_phonons'_scattering": "Its phonons weren't calculated, so its stability is unchecked too.", "Hall_coefficient_at_295_K_for_assumed_scattering_1e-10_m3_C": {"r²SCAN": {"equal_mean_free_paths": {"field along a": -2.46, "field along c": -12.6, "mean": -5.84}, "equal_relaxation_times": {"field along a": 0.102, "field along c": -13.5, "mean": -4.42}}, "PBEsol": {"equal_mean_free_paths": {"field along a": -2.35, "field along c": -11.4, "mean": -5.36}, "equal_relaxation_times": {"field along a": -0.106, "field along c": -13.0, "mean": -4.39}}, "LAK": {"equal_mean_free_paths": {"field along a": -2.56, "field along c": -13.6, "mean": -6.24}, "equal_relaxation_times": {"field along a": 0.107, "field along c": -14.1, "mean": -4.64}}, "HSE06": {"equal_mean_free_paths": {"field along a": -2.41, "field along c": -19.4, "mean": -8.09}, "equal_relaxation_times": {"field along a": 0.224, "field along c": -18.3, "mean": -5.95}}, "r²SCAN with spin–orbit coupling": {"equal_mean_free_paths": {"field along a": -2.47, "field along c": -8.63, "mean": -4.52}, "equal_relaxation_times": {"field along a": -0.432, "field along c": -14.7, "mean": -5.2}}}, "its_mean_for_equal_paths": {"sign": "All 5 methods with a value have it negative, though they share that assumption.", "range_across_methods_1e-10_m3_C": 3.57, "as_percent_of_their_mean_size": 59.0}, "from_that_mean": {"r²SCAN": {"sign": "as of electrons", "Hall_density_1e22_per_cm3": 1.07, "Hall_density_per_atom": 0.167}, "PBEsol": {"sign": "as of electrons", "Hall_density_1e22_per_cm3": 1.17, "Hall_density_per_atom": 0.182}, "LAK": {"sign": "as of electrons", "Hall_density_1e22_per_cm3": 1.0, "Hall_density_per_atom": 0.156}, "HSE06": {"sign": "as of electrons", "Hall_density_1e22_per_cm3": 0.772, "Hall_density_per_atom": 0.12}, "r²SCAN with spin–orbit coupling": {"sign": "as of electrons", "Hall_density_1e22_per_cm3": 1.38, "Hall_density_per_atom": 0.215, "Hall_mobility_for_each_nm_of_path_cm2_V_s": 3.04}}, "by_band_in_r²SCAN_for_equal_paths": {"about": "The bands near the Fermi level, upwards in energy, but for those with next to no part. Two that a screw axis sticks together on a face of the zone count as one.", "bands": [{"percent_of_the_conductivity": 7.3, "part_of_the_mean_Hall_coefficient_1e-10_m3_C": 1.75}, {"percent_of_the_conductivity": 49.5, "part_of_the_mean_Hall_coefficient_1e-10_m3_C": -6.38}, {"percent_of_the_conductivity": 23.1, "part_of_the_mean_Hall_coefficient_1e-10_m3_C": -1.19}, {"percent_of_the_conductivity": 20.1, "part_of_the_mean_Hall_coefficient_1e-10_m3_C": -0.02}]}, "magnetoresistance": {"about": "The rise of the resistivity in a field, in % and to no finer than 0.001, for equal paths. It depends only on the field times the path. A mean is over fields and currents along x, y and z. These values have no lab check.", "transverse_mean": {"r²SCAN": {"100 T nm": 1.6, "1000 T nm": 54.0}, "PBEsol": {"100 T nm": 1.7, "1000 T nm": 56.0}, "LAK": {"100 T nm": 1.5, "1000 T nm": 52.0}, "HSE06": {"100 T nm": 1.3, "1000 T nm": 50.0}, "r²SCAN with spin–orbit coupling": {"100 T nm": 2.1, "1000 T nm": 59.0}}, "longitudinal_mean": {"r²SCAN": {"100 T nm": 0.72, "1000 T nm": 13.0}, "PBEsol": {"100 T nm": 0.72, "1000 T nm": 13.0}, "LAK": {"100 T nm": 0.72, "1000 T nm": 13.0}, "HSE06": {"100 T nm": 0.56, "1000 T nm": 12.0}, "r²SCAN with spin–orbit coupling": {"100 T nm": 1.1, "1000 T nm": 19.0}}, "in_r²SCAN_at_100_T_nm": {"field along x": {"current along x": 1.0, "current along y": 2.4, "current along z": 0.43}, "field along y": {"current along x": 2.4, "current along y": 1.0, "current along z": 0.43}, "field along z": {"current along x": 1.9, "current along y": 1.9, "current along z": 0.11}}}, "Fermi_surface": {"r²SCAN": {"rho_lambda_1e-16_ohm_m2": {"along a": 33.8, "along c": 6.88, "mean": 14.7}, "mean_speed_1e5_m_s": 5.67, "ballistic_conductance_1e15_S_m2": {"(0001)": 0.811, "(10-10)": 0.264, "(11-20)": 0.262, "(10-11)": 0.709}}, "PBEsol": {"rho_lambda_1e-16_ohm_m2": {"along a": 33.0, "along c": 6.84, "mean": 14.5}, "mean_speed_1e5_m_s": 5.37, "ballistic_conductance_1e15_S_m2": {"(0001)": 0.815, "(10-10)": 0.268, "(11-20)": 0.265, "(10-11)": 0.715}}, "LAK": {"rho_lambda_1e-16_ohm_m2": {"along a": 34.3, "along c": 6.88, "mean": 14.7}, "mean_speed_1e5_m_s": 5.76, "ballistic_conductance_1e15_S_m2": {"(0001)": 0.811, "(10-10)": 0.262, "(11-20)": 0.26, "(10-11)": 0.708}}, "HSE06": {"rho_lambda_1e-16_ohm_m2": {"along a": 39.1, "along c": 7.01, "mean": 15.5}, "mean_speed_1e5_m_s": 6.68, "ballistic_conductance_1e15_S_m2": {"(0001)": 0.786, "(10-10)": 0.234, "(11-20)": 0.233, "(10-11)": 0.686}}, "r²SCAN with spin–orbit coupling": {"rho_lambda_1e-16_ohm_m2": {"along a": 37.4, "along c": 6.76, "mean": 14.9}, "mean_speed_1e5_m_s": 5.33, "ballistic_conductance_1e15_S_m2": {"(0001)": 0.816, "(10-10)": 0.246, "(11-20)": 0.245, "(10-11)": 0.711}}}, "at_0_K": {"Hall_coefficient_1e-10_m3_C": {"r²SCAN": {"equal_mean_free_paths": {"field along a": -2.7, "field along c": -12.5, "mean": -5.98}, "equal_relaxation_times": {"field along a": -0.026, "field along c": -13.5, "mean": -4.52}}}, "largest_change_of_a_component_with_finer_meshes_and_sheets_in_r²SCAN": {"equal_mean_free_paths": {"1e-10_m3_C": 0.056, "percent_of_the_largest_component": 0.4}, "equal_relaxation_times": {"1e-10_m3_C": 0.038, "percent_of_the_largest_component": 0.3}}}, "copper_calculated_likewise": {"Hall_coefficient_at_295_K_1e-10_m3_C": {"with_the_phonons'_scattering": {"r²SCAN": -0.399, "PBEsol": -0.389, "RPBE": -0.477}, "equal_mean_free_paths": {"r²SCAN": -0.357, "PBEsol": -0.358, "LAK": -0.35, "HSE06": -0.375}, "equal_relaxation_times": {"r²SCAN": -0.452, "PBEsol": -0.453, "LAK": -0.444, "HSE06": -0.472}}, "transverse_magnetoresistance_at_100_T_nm_percent": {"r²SCAN": 0.027, "PBEsol": 0.027, "LAK": 0.027, "HSE06": 0.028}}, "structure_in_r²SCAN": {"conventional_cell": {"lengths_A": [6.6002, 6.6002, 3.7196], "angles_deg": [90.0, 90.0, 120.0]}, "primitive_vectors_A": [[6.6002, 0.0, 0.0], [-3.3001, 5.7159, 0.0], [0.0, 0.0, 3.7196]], "fractional_sites": [["Hf", 0.4164, 0.0, 0.0], ["Hf", 0.0, 0.4164, 0.0], ["Hf", 0.5836, 0.5836, 0.0], ["Os", 0.7534, 0.0, 0.5], ["Os", 0.0, 0.7534, 0.5], ["Os", 0.2466, 0.2466, 0.5], ["Si", 0.0, 0.0, 0.0], ["Si", 0.3333, 0.6667, 0.5], ["Si", 0.6667, 0.3333, 0.5]]}, "notes_on_the_results": {"doubts": ["In HSE06 the program warned of a possible lower state, with a gap or unpaired spins, though true metals can get that warning too. None was searched for.", "For a field along at least one axis, the Hall coefficient's sign depends on the scattering.", "In r²SCAN its ρλ differs 4.9-fold between directions, so a polycrystal's Hall coefficient can lie far from this mean."]}, "run_times": ["relaxation of the crystal in our DFT code, with no result as it ran out of memory: 348 s on 32 vCPUs (Intel Xeon).", "r²SCAN relaxation of the crystal, with a search for lower electronic states, in our DFT code (9 atoms): 64 s on one H100.", "r²SCAN Fermi sheets at 295 K, with their orbits in a magnetic field, in our DFT code (9 atoms): 295 s on 16 vCPUs (Intel Xeon).", "r²SCAN Fermi sheets at 0 K, with their orbits in a magnetic field, in our DFT code, 2 runs (9 atoms): 36 to 104 s each on 16 vCPUs (AMD EPYC, Intel Xeon).", "PBEsol Fermi sheets at 295 K, with their orbits in a magnetic field, in our DFT code (9 atoms): 93 s on 16 vCPUs (AMD EPYC).", "LAK Fermi sheets at 295 K, with their orbits in a magnetic field, in our DFT code (9 atoms): 116 s on 16 vCPUs (Intel Xeon).", "HSE06 Fermi sheets at 295 K, with their orbits in a magnetic field, in our DFT code (9 atoms): 158 s on 16 vCPUs (AMD EPYC).", "r²SCAN with spin–orbit coupling Fermi sheets at 295 K, with their orbits in a magnetic field, in our DFT code, in which at least one calculation stopped for want of memory: 165 s on 16 vCPUs (AMD EPYC).", "r²SCAN with spin–orbit coupling Fermi sheets at 295 K, with their orbits in a magnetic field, in our DFT code (9 atoms): 92 s on 16 vCPUs (Intel Xeon).", "r²SCAN with spin–orbit coupling Fermi sheets at 295 K, for the sum over their triangles, in our DFT code (9 atoms): 94 s on 16 vCPUs (AMD EPYC)."]}